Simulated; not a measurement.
{"formula": "CdSiP2", "space_group": "I-42d", "property": "vacancy", "of": {"defect": "P vacancy", "charge": 0}, "method": {"name": "r²SCAN supercell, relaxed in a fixed cell", "program": "dft", "known_error": "In 25 pure metals the vacancy's energy was 0.3 eV from the measured one on average and up to 1.1 eV off, and five vacancies other than O's in compounds with a gap were 0.2 to 1.1 eV too low; no alloy or metallic compound was checked, and of magnetic compounds only two oxides, whose O vacancies were 0.3 and 0.9 eV too high."}, "notes": ["It is in a supercell of 64 atoms that repeats every 11.4 Å.", "In the compound the chemical potential of P is at most its element's, and wherever it is lower, the vacancy costs less by as much.", "Only the neutral defect was calculated, though in a crystal with a gap a charged one may cost less.", "The remaining notes are on the crystal's structure and ground state.", "The gap in r²SCAN is typically 20 to 30% too narrow, by our tests."], "structure": {"cell": {"a": 5.694, "c": 10.482}, "sites": [["Cd", "4a", 0, 0, 0], ["Si", "4b", 0, 0, 0.5], ["P", "8d", 0.2962, 0.25, 0.125]], "relaxed_in": "r²SCAN", "starting_structure": "a calculated one from the Open Quantum Materials Database"}, "values": {"formation_energy_with_its_atom_put_in_its_element_eV": 3.01, "the_same_with_no_atom_moved_eV": 3.35, "element_as": "black P (space group Cmce; measured enthalpies start from red P or else from white P, which lies higher)", "change_of_net_moment_muB": 1.0}, "ground_state": {"method": "r²SCAN", "program": "dft", "energy_above_hull_meV_per_atom": 0, "magnetic_order": "none"}, "notes_on_the_results": {"notes": ["Relaxing moves the nearest atoms: 2 Si by 0.04 Å inwards on average; 2 Cd by between 1.03 Å inwards and 0.22 Å outwards. The distances that shorten by 0.4 Å or more, to under 3.6 Å, are 1 Cd–Si from 3.87 to 2.92 Å, 1 Cd–Cd from 3.87 to 3.44 Å and 1 Cd–Si from 4.03 to 3.05 Å.", "The crystal's gap in r²SCAN is 1.61 eV, and the vacancy leaves 1.0 electrons in it, about 0.4 eV above the valence band, and 1.0 empty states in it, about 0.9 eV above the valence band.", "A learned potential (PET-OMat) gave DFT its first guess. It also pushed the atoms around this vacancy to look for other minima, and the lowest that it reached in that way led DFT to the form that counts. Such a search can miss a still lower one. Also relaxed: the same site from its first guess, 0.06 eV higher (its largest move is Cd's 0.39 Å, its shortest new contact is Cd–Cd at 3.25 Å and its highest filled level lies about 0.5 eV above the valence band)."]}, "run_times": {"this_property": ["The learned potential PET-OMat, relaxations of a supercell with a vacancy (63 atoms, 1 defect position): 32 s on 16 vCPUs (Intel Xeon).", "r²SCAN relaxation in a fixed cell, 7 runs (9 k-points): from 29 s (63 atoms, 4 steps) to 83 s (63 atoms, spin-polarised, 6 steps) on 16 vCPUs (AMD EPYC), summing to 5.8 min.", "r²SCAN single point, 9 runs (63 atoms, spin-polarised): from 35 s (9 k-points) to 78 s (16 k-points) on 16 vCPUs (AMD EPYC), summing to 7.1 min.", "r²SCAN single point, 2 runs (8 atoms): 7 s (72 k-points) and 8 s (128 k-points) on 4 vCPUs (AMD EPYC).", "Together these used 3.6 vCPU-hours.", "Its runs, timed or not, include those on the perfect crystal, but not any shared ones behind its element's energy."]}}